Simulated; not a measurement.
{"formula": "LaMo3(BO3)4", "space_group": "R32", "property": "phonon spectrum", "method": {"name": "harmonic phonons by finite displacements in r²SCAN+U", "program": "The DFT code for the forces and phonopy 4.13 for the interpolation, with our own scripts for the force constants and sums", "known_error": "In our tests of r²SCAN on magnetic insulators, mostly with a U, the highest optical frequency at Γ, without any longitudinal shift, was typically 1% from the measured one and at worst 35% (17 crystals), and the entropy, which lacks the spins' part, up to 22% too low (4)."}, "notes": ["The force constants are from frozen waves at 6 distinct wavevectors, on a superlattice that is at least 12 Å across.", "Its magnetic state has less symmetry than its space group, as has any distortion that comes with it, which can split modes, and where it makes two kinds of one named point, the softer is listed.", "The LO–TO splitting is from Born charges and ε∞ found by perturbation theory with PBEsol+U, on the crystal as relaxed in PBEsol+U, with a U of 4.38 eV on Mo, so the longitudinal modes and the highest frequency are less sure than the rest.", "The optical frequencies at Γ are without the shift of the longitudinal modes.", "The sums over the modes are given whether or not the crystal survives to each temperature, and leave out anharmonicity, thermal expansion and the spins' part.", "An instability between the calculated wavevectors could be missed, as could a weak one to a uniform strain.", "The Debye temperature is that of a Debye spectrum with the same mean frequency, and can lie far from the usual one, which rests on the sound waves.", "The dispersion's lines are in the reciprocal axes of the conventional cell, and run from Γ up to the wave that doubles the primitive cell. A point with * is interpolated, which is least sure for the lowest branches, and can make a real mode imaginary. At ζ = 0 the longitudinal modes have their shift for that direction. The moments make some equivalent directions unlike. Each line is only one of those, and its indices don't say which.", "Wavevectors q are in the reciprocal axes of the conventional cell. After ≡ comes the shortest equivalent one.", "The remaining notes are on the crystal's structure and ground state.", "The gap in r²SCAN+U may be too narrow, but a U on Mo or W can also open a gap in a crystal that is really a metal.", "r²SCAN+U can choose the wrong magnetic order, or give one to a crystal that really has none."], "caution": "The crystal's structure or ground state is in some doubt; see the notes after the results.", "values": {"has_imaginary_modes": false, "highest_frequency_cm-1": 1417, "optical_frequencies_at_gamma_cm-1": [44, 73, 73, 141, 144, 144, 155, 163, 163, 174, 200, 200, 209, 220, 232, 232, 250, 250, 282, 283, 283, 289, 327, 328, 376, 395, 395, 402, 418, 419, 433, 433, 458, 591, 592, 629, 638, 638, 653, 671, 671, 696, 731, 731, 741, 980, 980, 981, 992, 1203, 1203, 1212, 1238, 1238, 1308, 1323, 1323], "highest_longitudinal_frequency_at_gamma_cm-1": 1417, "frequencies_at_zone_boundary_cm-1": {"q = (0, 1/2, 1) ≡ (1/2, 1/2, 0)": [38, 57, 94, 113, 120, 124, 136, 149, 173, 174, 180, 187, 192, 203, 219, 223, 228, 232, 233, 262, 265, 274, 275, 295, 316, 331, 332, 387, 400, 409, 410, 413, 418, 428, 446, 470, 597, 601, 614, 627, 642, 655, 662, 675, 699, 731, 740, 748, 974, 976, 982, 983, 1206, 1228, 1232, 1237, 1301, 1301, 1326, 1416], "q = (1/2, 0, 1/2)": [42, 65, 81, 86, 94, 113, 134, 138, 157, 157, 173, 188, 189, 196, 202, 211, 221, 241, 247, 249, 260, 260, 285, 296, 303, 317, 349, 389, 396, 403, 411, 412, 420, 433, 453, 457, 591, 601, 619, 635, 641, 656, 670, 671, 719, 722, 738, 750, 974, 981, 982, 986, 1203, 1222, 1223, 1242, 1265, 1318, 1330, 1369], "q = (0, 0, 3/2) ≡ (0, 1, 1/2)": [80, 81, 91, 110, 110, 129, 129, 166, 179, 185, 191, 191, 211, 211, 228, 228, 240, 242, 243, 258, 272, 272, 274, 287, 330, 330, 339, 396, 397, 398, 407, 413, 414, 454, 454, 468, 600, 605, 605, 628, 628, 658, 658, 660, 713, 713, 744, 748, 970, 979, 979, 981, 1208, 1227, 1227, 1277, 1277, 1352, 1353, 1367]}, "dispersion_cm-1": {"(ζ, 0, 0)": {"ζ = 0": [0, 0, 0, 44, 73, 84, 141, 144, 145, 155, 163, 163, 174, 200, 202, 209, 220, 232, 234, 250, 258, 282, 283, 287, 289, 327, 328, 376, 395, 398, 402, 419, 433, 433, 458, 480, 592, 592, 629, 638, 638, 653, 671, 675, 696, 731, 732, 741, 979, 980, 981, 992, 1203, 1212, 1226, 1238, 1268, 1308, 1323, 1417], "ζ = 3/4*": [35, 82, 93, 113, 118, 124, 143, 160, 169, 171, 177, 193, 199, 203, 211, 224, 226, 234, 241, 249, 264, 271, 278, 288, 319, 326, 335, 388, 400, 405, 414, 415, 419, 429, 449, 468, 595, 602, 611, 626, 640, 660, 664, 671, 700, 729, 737, 753, 974, 976, 980, 984, 1209, 1221, 1227, 1258, 1283, 1302, 1347, 1401], "ζ = 3/2": [38, 57, 94, 113, 120, 124, 136, 149, 173, 174, 180, 187, 192, 203, 219, 223, 228, 232, 233, 262, 265, 274, 275, 295, 316, 331, 332, 387, 400, 409, 410, 413, 418, 428, 446, 470, 597, 601, 614, 627, 642, 655, 662, 675, 699, 731, 740, 748, 974, 976, 982, 983, 1206, 1228, 1232, 1237, 1301, 1301, 1326, 1416]}, "(ζ, ζ, 0)": {"ζ = 0": [0, 0, 0, 44, 73, 84, 141, 144, 145, 155, 163, 163, 174, 200, 202, 209, 220, 232, 234, 250, 258, 282, 283, 287, 289, 327, 328, 376, 395, 398, 402, 419, 433, 433, 458, 480, 592, 592, 629, 638, 638, 653, 671, 675, 696, 731, 732, 741, 979, 980, 981, 992, 1203, 1212, 1226, 1238, 1268, 1308, 1323, 1417], "ζ = 1/3*": [30, 60, 84, 96, 110, 129, 146, 147, 163, 173, 179, 185, 189, 191, 199, 223, 228, 236, 239, 255, 260, 273, 276, 294, 306, 330, 333, 385, 399, 406, 408, 415, 422, 440, 441, 472, 595, 600, 616, 630, 641, 655, 664, 674, 698, 731, 738, 746, 974, 977, 980, 987, 1205, 1226, 1232, 1235, 1293, 1303, 1326, 1416], "ζ = 1/2": [38, 57, 94, 113, 120, 124, 136, 149, 173, 174, 180, 187, 192, 203, 219, 223, 228, 232, 233, 262, 265, 274, 275, 295, 316, 331, 332, 387, 400, 409, 410, 413, 418, 428, 446, 470, 597, 601, 614, 627, 642, 655, 662, 675, 699, 731, 740, 748, 974, 976, 982, 983, 1206, 1228, 1232, 1237, 1301, 1301, 1326, 1416]}, "(0, 0, ζ)": {"ζ = 0": [0, 0, 0, 61, 73, 73, 141, 144, 144, 161, 163, 163, 174, 200, 200, 210, 223, 232, 232, 250, 250, 282, 283, 283, 307, 327, 328, 376, 395, 395, 419, 419, 433, 433, 456, 458, 591, 592, 629, 638, 638, 653, 671, 671, 727, 731, 731, 771, 979, 979, 981, 992, 1203, 1203, 1212, 1238, 1238, 1310, 1323, 1323], "ζ = 3/4*": [52, 83, 99, 102, 108, 133, 142, 152, 159, 165, 168, 188, 189, 207, 208, 224, 227, 227, 242, 246, 254, 273, 275, 289, 317, 325, 335, 392, 394, 404, 410, 417, 417, 431, 454, 455, 590, 605, 608, 624, 644, 668, 668, 672, 702, 733, 733, 764, 976, 978, 982, 983, 1211, 1217, 1217, 1249, 1273, 1299, 1346, 1377], "ζ = 3/2": [80, 81, 91, 110, 110, 129, 129, 166, 179, 185, 191, 191, 211, 211, 228, 228, 240, 242, 243, 258, 272, 272, 274, 287, 330, 330, 339, 396, 397, 398, 407, 413, 414, 454, 454, 468, 600, 605, 605, 628, 628, 658, 658, 660, 713, 713, 744, 748, 970, 979, 979, 981, 1208, 1227, 1227, 1277, 1277, 1352, 1353, 1367]}}, "density_of_states": {"bin_width_cm-1": 100, "percent_of_modes": [6, 17, 17, 8, 12, 2, 12, 6, 0, 7, 0, 0, 8, 4, 1]}, "mean_frequency_cm-1": 521, "mean_frequency_by_element_cm-1": {"La": 121, "Mo": 226, "B": 898, "O": 503}, "debye_temperature_of_the_mean_frequency_K": 1000, "widest_gap_cm-1": 209, "branch_groups": [{"branches": 27, "range_cm-1": [0, 349], "kinetic_energy_percent": {"O": 56, "Mo": 28, "La": 11}}, {"branches": 9, "range_cm-1": [376, 480], "kinetic_energy_percent": {"O": 72, "B": 15, "Mo": 13}}, {"branches": 5, "range_cm-1": [589, 646], "kinetic_energy_percent": {"O": 88, "B": 10}}, {"branches": 3, "range_cm-1": [653, 675], "kinetic_energy_percent": {"O": 86, "B": 12}}, {"branches": 4, "range_cm-1": [696, 771], "kinetic_energy_percent": {"B": 67, "O": 33}}, {"branches": 4, "range_cm-1": [970, 992], "kinetic_energy_percent": {"O": 99}}, {"branches": 8, "range_cm-1": [1201, 1417], "kinetic_energy_percent": {"B": 73, "O": 27}}], "zero_point_energy_meV_per_atom": 96.9, "vibrational_free_energy_meV_per_atom": {"50 K": 97, "100 K": 95, "200 K": 88, "298 K": 74, "600 K": 2, "1000 K": -144}, "vibrational_entropy_J_per_K_mol_atoms": {"50 K": 1.1, "100 K": 4.0, "200 K": 10.5, "298 K": 16.1, "600 K": 29.1, "1000 K": 40.6}, "isochoric_heat_capacity_J_per_K_mol_atoms": {"50 K": 2.3, "100 K": 6.5, "200 K": 12.3, "298 K": 15.9, "600 K": 21.1, "1000 K": 23.3}, "isochoric_specific_heat_at_298_K_J_per_g_K": 0.479, "mean_on_site_force_constant_N_per_m": {"La": 169, "Mo": 374, "B": 615, "O": 336}, "rms_displacement_along_one_axis_at_298_K_Å": {"La": 0.086, "Mo": 0.068, "B": 0.08, "O": 0.102}, "rms_displacement_along_one_axis_at_0_K_Å": {"La": 0.036, "Mo": 0.033, "B": 0.052, "O": 0.059}, "rms_displacement_by_axis_at_298_K_Å": {"La": {"c": 0.088, "perpendicular to c": 0.086}, "Mo": {"c": 0.079, "perpendicular to c": 0.062}, "B": {"c": 0.091, "perpendicular to c": 0.073}, "O": {"c": 0.117, "perpendicular to c": 0.094}}}, "structure": {"cell": {"a": 9.876, "c": 8.031}, "sites": [["La", "3a", 0, 0, 0], ["Mo", "9d", 0.5529, 0, 0], ["B", "3b", 0, 0, 0.5], ["B", "9e", 0.4443, 0, 0.5], ["O", "9e", 0.5847, 0, 0.5], ["O", "9e", 0.8608, 0, 0.5], ["O", "18f", 0.0231, 0.2149, 0.1783]], "relaxed_in": "r²SCAN+U (U = 2.7 eV on Mo)", "starting_structure": "a calculated one from the Alexandria database"}, "ground_state": {"method": "r²SCAN+U", "program": "dft", "energy_above_hull_meV_per_atom": 27, "magnetic_order": "antiferromagnetic"}, "notes_on_the_results": {"notes": ["The zone's boundary is listed only where a wave doubles the cell. The softest mode there has 54% of its kinetic energy on O and 32% on Mo. O moves furthest.", "The forces are those of its calculated antiferromagnetic order at 0 K.", "The remaining notes are on the crystal's structure and ground state.", "A U works against bonds between atoms of Mo or W, and favours moments in their place. In this crystal, atoms of Mo or W have moments, and their polyhedra share edges or faces. Not all such neighbours really bond. But if these do, their moments, their couplings and the gap may be false, and a form with shorter bonds may be more stable. An oxide may also seem much more stable than it is: of 36 with such moments, the U lowered the energy above the hull in 28, and by over 100 meV per atom in 11."]}, "run_times": {"this_property": ["r²SCAN+U single point, 282 runs (spin-polarised): from 14 s (40 atoms, 32 k-points) to 55 s (80 atoms, 16 k-points) on 16 vCPUs (AMD EPYC), summing to 2.7 h.", "PBEsol+U single point, 2 runs (40 atoms, spin-polarised): 11 s (24 k-points) and 35 s (96 k-points) on 16 vCPUs (AMD EPYC).", "PBEsol+U relaxation (40 atoms, 24 k-points, spin-polarised, 6 steps): 22 s on 16 vCPUs (AMD EPYC).", "PBEsol+U single point with band energies, 3 runs (40 atoms, 96 k-points, spin-polarised): from 37 s (bands at 15 k-points) to 94 s (bands at 80 k-points) on 16 vCPUs (AMD EPYC), summing to 3.1 min.", "PBEsol+U DFPT permittivity and Born charges with their ground state (40 atoms, 24 k-points, further k-points of its own for the field's response, spin-polarised): 56 s on 16 vCPUs (AMD EPYC).", "phonopy, phonon spectrum and thermal properties from given force constants (20 atoms): 6 s on 4 vCPUs (AMD EPYC).", "phonopy, phonon density of states from given force constants (20 atoms): 3 s on 4 vCPUs (AMD EPYC).", "phonopy, phonon dispersion from given force constants (20 atoms): 2 s on 4 vCPUs (Intel Xeon).", "Together these used 45 vCPU-hours."]}}